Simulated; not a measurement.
{"formula": "Bi4Se2S", "space_group": "R-3m", "property": "electron–phonon coupling and superconductivity", "method": {"name": "An attempt at harmonic phonons and their coupling to the electrons by linear response in PBEsol, with spin–orbit coupling, and then at the isotropic Eliashberg equations, with an assumed μ* of 0.13, the conventional value (arXiv:cond-mat/9604124), which we take at the phonons' root mean square energy", "program": "dft"}, "notes": ["The DFT code relaxed the crystal again in PBEsol, where its volume is 3.7% smaller and its cell's proportions change by 3%. Linear response gave its harmonic phonons and their coupling to the electrons, with spin–orbit coupling, on a mesh that stands for a supercell 16 Å wide. The electrons' smearing of 0.4 eV, with which the phonons were calculated, can hide a weak charge-density wave. For the sums over the Fermi surface, the phonons and their coupling were interpolated onto a much denser mesh.", "The second relaxation and the linear response have no dispersion forces.", "The second relaxation has no spin–orbit coupling.", "It's in PBEsol since we don't run r²SCAN's linear response with spin–orbit coupling."], "caution": "Some of these results are doubtful; see the notes after them.", "structure": {"cell": {"a": 4.229, "c": 40.574}, "sites": [["Bi", "6c", 0, 0, 0.1452], ["Bi", "6c", 0, 0, 0.2907], ["Se", "6c", 0, 0, 0.4136], ["S", "3a", 0, 0, 0]], "relaxed_in": "r²SCAN+rVV10", "starting_structure": "a calculated one, made by putting other elements into a structure from the Materials Project or the Crystallography Open Database and relaxing it with the learned potential PET-OMat"}, "values": {"electron_phonon_coupling_lambda": null, "superconducting_temperature_K": null}, "ground_state": {"method": "r²SCAN+rVV10", "program": "dft", "energy_above_hull_meV_per_atom": 11, "magnetic_order": "none"}, "notes_on_the_results": {"notes": ["No value is given. It is a semimetal or a poor metal, with a plasma energy of 1.4 eV in PBEsol, whose few carriers depend too much on the functional and the mesh.", "The run's numbers follow all the same. They may be far off.", "Coupling: λ = 0.08, with 0.07 states per eV per atom at PBEsol's Fermi level. The density of states is averaged over much less than 0.1 eV, and a mean over that range differs from it. The phonons that couple have a logarithmic mean of 8.1 meV and a root mean square of 11.6 meV, so λ⟨ω²⟩ = 11 meV². That product goes inversely as the mass of the atoms that move, so it weighs light atoms most, and compares the strength of scattering only between crystals of like masses. The highest phonon is 27.1 meV.", "Phonons under 12.2 meV give half of λ. By wavevector, the 20% of the zone that couples most strongly gives half. The three lowest of the 21 branches give 28%. By the atoms that move, Bi gives 0.05, Se gives 0.02 and S gives 0.01.", "Transition: the isotropic Eliashberg equations give none down to 0.1 K with an assumed repulsion of μ* = 0.13, or even 0.10.", "The coupling makes the electrons 1 + λ = 1.08 times as heavy, and with that their heat capacity over the temperature is γ = 1.16 mJ/(mol K²) per formula unit. The bands alone give a plasma energy of E = 1.4 eV and a Fermi speed of v = 0.57 × 10⁶ m/s, in the mean over directions. With no isotropic transition, no gap, penetration depth or coherence length is given.", "With an eighth of the points on the mesh for the Fermi surface, λ comes out 4% higher. The full mesh's density of states is within 3% of the converged one. The phonons' own mesh wasn't refined. At q = (0, 0, 1.5) and q = (0.5, 0, 0.5) in the reciprocal axes of the cell that is given, where a distortion would double the primitive cell, the phonons are merely interpolated, so an instability there could be missed.", "The remaining notes are on the crystal's structure and ground state.", "The ground state's bands, in r²SCAN+rVV10, touch or overlap only slightly, and that functional can close a real gap."], "on_the_method": {"known_error": "In our tests on 11 heavy superconductors it gave 0.4 to 3.4 times the measured transition temperatures, and typically 0.8 times. Those runs had passed the checks that this one failed."}}, "run_times": {"this_property": ["PBEsol single point (7 atoms, 64 k-points): 7 s on 4 vCPUs (Intel Xeon).", "PBEsol relaxation (7 atoms, 196 k-points, 8 steps): 27 s on 4 vCPUs (Intel Xeon).", "PBEsol relaxation (7 atoms, 432 k-points, 6 steps): 9 s on 16 vCPUs (Intel Xeon).", "PBEsol+SOC DFPT electron–phonon coupling with its ground state, Boltzmann resistivity and Eliashberg equations (7 atoms, 128 k-points, 16-point q-mesh, 3,456-point fine k- and q-mesh): 3.4 h on 60 vCPUs (Intel Xeon).", "Together these used 205 vCPU-hours."]}}